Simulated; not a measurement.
{"material": "amorphous Mg₀.₆B₀.₄O₁.₂ on GaN", "family": "amorphous insulators on GaN and silicon carbide", "design": {"channel": "GaN", "host": "Mg", "guest": "B", "share": 0.4, "nitrogen": 0}, "what": "one cell of amorphous Mg₀.₆B₀.₄O₁.₂", "formula": "Mg36B24O72", "method": "Quenched from the melt with the learned potential PET-MAD, which also gave the vibrations, and relaxed with its cell in r²SCAN (our DFT code). The gap with vibrations is from one snapshot, so its difference from the gap at rest is noisy. A gap is at Γ. It passes over one filled level for every 20 anions, and up to as many empty ones that are spread over fewer than ten atoms. The optical permittivity is from r²SCAN in VASP.", "check_against_measurements": {"summary": "Barriers for holes were compared with 18 photoemission values from three groups, mostly of simple oxides on GaN. A change of insulator within one group's values was 0.63 eV off, against 1.03 eV for predicting no change, but among the metal oxides alone it was hardly better than predicting no change. Barriers for electrons failed the same check (1.6 eV off, no better than no change), and oxynitrides, the interface's own dipole and the other properties are unchecked.", "properties": {"barrier for holes": {"bar": "missed, with an error in a change of 0.63 eV, where 0.5 was allowed and predicting no change gives 1.03", "least_change_taken_as_resolved": "0.65 eV"}}, "failed": {"barrier for electrons": "an error in a change of 1.63 eV, against a bar of 0.50 and 1.60 for predicting no change"}}, "known_limit": "Against 12 measured cases on GaN and SiC, ten of this method's conduction edges were within about 0.8 eV, as often high as low. MgO's was about 3 eV too low, and that of an oxide of Al and Ti 1.5 eV too high. So a change in the barrier for electrons between insulators was no better than predicting none.", "caveats": ["By our own rule, a cell is partly crystallised if its cations' strongest Bragg peak is over half a perfect crystal's. Glassy ones have 0.15 to 0.4 of it, and some lie between.", "The hybrid's gaps of these glasses can miss those of real films by about 2 eV either way. Silica's is 9.9 eV against a measured 8.9 (Afanas'ev and Stesmans, 2000), and MgO's barriers on GaN are 2.3 eV for holes and 0.1 for electrons, against a measured 1.2 and 2.8 (Supardan and colleagues, 2019)."], "quench_ps": 15.0, "partly_crystallised": false, "density_g_cm3": 2.37, "optical_permittivity_zz": 2.371, "gap_ev": {"r2scan": 4.257, "hse06": 5.373, "dielectric_dependent_pbe0": 7.784, "dielectric_dependent_pbe0_with_vibrations": 7.643}, "cations": {"B": {"anions_around": 3.042, "median_bond_angstrom": 1.376}, "Mg": {"anions_around": 4.778, "median_bond_angstrom": 2.034}}, "largest_force_left_ev_angstrom": 0.047, "structure_from_learned_potential": {"lattice_angstrom": [[11.718, 0.0, 0.0], [0.0, 11.718, 0.0], [0.0, 0.0, 11.718]], "sites_fractional": [["O", 0.7565, 0.223, 0.2402], ["O", 0.301, 0.277, 0.437], ["O", 0.9436, 0.9987, 0.0222], ["B", 0.6444, 0.4112, 0.7387], ["B", 0.9937, 0.4164, 0.6393], ["Mg", 0.3962, 0.7213, 0.1525], ["O", 0.3743, 0.8896, 0.507], ["O", 0.052, 0.8422, 0.8543], ["B", 0.4554, 0.6334, 0.3552], ["O", 0.9504, 0.6755, 0.9019], ["B", 0.8892, 0.2014, 0.4834], ["Mg", 0.4619, 0.3975, 0.163], ["O", 0.1307, 0.8452, 0.3192], ["B", 0.1533, 0.6706, 0.1028], ["Mg", 0.1262, 0.72, 0.63], ["O", 0.5171, 0.248, 0.2104], ["Mg", 0.2131, 0.473, 0.1789], ["Mg", 0.9727, 0.5699, 0.197], ["O", 0.9664, 0.1124, 0.482], ["B", 0.4058, 0.9943, 0.4772], ["Mg", 0.2021, 0.8891, 0.166], ["Mg", 0.6865, 0.1727, 0.6971], ["O", 0.2751, 0.2539, 0.6997], ["Mg", 0.5573, 0.4289, 0.5058], ["O", 0.0368, 0.2337, 0.8903], ["O", 0.7373, 0.6212, 0.7927], ["B", 0.6562, 0.0824, 0.9266], ["O", 0.7879, 0.19, 0.5464], ["O", 0.4366, 0.6841, 0.9852], ["O", 0.5146, 0.5716, 0.4367], ["O", 0.4095, 0.4169, 0.6031], ["O", 0.9422, 0.2052, 0.1627], ["O", 0.2469, 0.6475, 0.1666], ["O", 0.1848, 0.88, 0.6492], ["O", 0.2393, 0.2208, 0.0394], ["Mg", 0.3971, 0.3867, 0.7709], ["O", 0.3528, 0.8758, 0.2544], ["Mg", 0.9698, 0.8264, 0.0019], ["Mg", 0.2046, 0.9076, 0.9072], ["Mg", 0.3674, 0.57, 0.5282], ["Mg", 0.9255, 0.3462, 0.2681], ["O", 0.1035, 0.6947, 0.4536], ["B", 0.7345, 0.4599, 0.1199], ["Mg", 0.1284, 0.1879, 0.7479], ["O", 0.1747, 0.0306, 0.0589], ["O", 0.0618, 0.4559, 0.2773], ["O", 0.5719, 0.7422, 0.7875], ["O", 0.6599, 0.4588, 0.633], ["O", 0.736, 0.4535, 0.0026], ["B", 0.2586, 0.1056, 0.0211], ["O", 0.7385, 0.6981, 0.3538], ["Mg", 0.8363, 0.806, 0.2726], ["Mg", 0.6178, 0.9299, 0.789], ["O", 0.9699, 0.4326, 0.8862], ["Mg", 0.0332, 0.1407, 0.0336], ["Mg", 0.6514, 0.5642, 0.3163], ["O", 0.7143, 0.0799, 0.8279], ["O", 0.7525, 0.826, 0.7918], ["Mg", 0.4264, 0.2466, 0.5719], ["O", 0.0859, 0.4431, 0.577], ["O", 0.3483, 0.0664, 0.9609], ["B", 0.2721, 0.6102, 0.745], ["O", 0.7969, 0.0518, 0.1557], ["O", 0.7022, 0.4367, 0.4081], ["B", 0.0687, 0.7521, 0.3539], ["O", 0.9102, 0.2997, 0.429], ["O", 0.2998, 0.6718, 0.6439], ["O", 0.1149, 0.7772, 0.0754], ["Mg", 0.7487, 0.0151, 0.5168], ["B", 0.7517, 0.7689, 0.4459], ["O", 0.0749, 0.056, 0.6394], ["O", 0.3227, 0.4059, 0.0596], ["B", 0.6873, 0.729, 0.7927], ["Mg", 0.3723, 0.1357, 0.8044], ["O", 0.5128, 0.1776, 0.7046], ["Mg", 0.2754, 0.8113, 0.3985], ["O", 0.8902, 0.4654, 0.6259], ["Mg", 0.6506, 0.3284, 0.9267], ["O", 0.7717, 0.8828, 0.4155], ["Mg", 0.6412, 0.3142, 0.3147], ["O", 0.8897, 0.9745, 0.6068], ["B", 0.837, 0.162, 0.1852], ["B", 0.3179, 0.3071, 0.9985], ["B", 0.1539, 0.9805, 0.6925], ["O", 0.2535, 0.4719, 0.4461], ["O", 0.1588, 0.6112, 0.772], ["O", 0.3531, 0.6727, 0.3891], ["O", 0.2018, 0.0325, 0.7865], ["Mg", 0.7748, 0.5855, 0.6336], ["O", 0.6005, 0.9821, 0.9558], ["O", 0.3236, 0.7965, 0.8459], ["O", 0.5395, 0.2736, 0.4478], ["B", 0.5082, 0.0589, 0.6548], ["Mg", 0.851, 0.8283, 0.6628], ["O", 0.3822, 0.2859, 0.9055], ["B", 0.2987, 0.3829, 0.3845], ["Mg", 0.0778, 0.5594, 0.9048], ["O", 0.978, 0.7109, 0.2901], ["O", 0.4312, 0.0782, 0.5521], ["Mg", 0.4577, 0.9641, 0.0259], ["Mg", 0.7867, 0.3708, 0.5287], ["O", 0.7631, 0.7319, 0.5559], ["Mg", 0.2364, 0.3646, 0.5802], ["O", 0.7145, 0.3236, 0.7707], ["O", 0.0101, 0.3236, 0.718], ["O", 0.3494, 0.5451, 0.8001], ["O", 0.8447, 0.8563, 0.1182], ["O", 0.6224, 0.0204, 0.6227], ["O", 0.4162, 0.0345, 0.3622], ["O", 0.0913, 0.5729, 0.0708], ["O", 0.3361, 0.8464, 0.0381], ["B", 0.3672, 0.7699, 0.9497], ["B", 0.8608, 0.97, 0.096], ["B", 0.994, 0.7485, 0.8157], ["O", 0.5608, 0.4427, 0.8173], ["Mg", 0.0969, 0.5224, 0.4276], ["O", 0.5014, 0.9985, 0.1833], ["O", 0.6318, 0.4506, 0.1783], ["Mg", 0.3561, 0.846, 0.6828], ["O", 0.8351, 0.4791, 0.1803], ["O", 0.3384, 0.4006, 0.278], ["O", 0.9735, 0.7282, 0.7023], ["O", 0.4544, 0.982, 0.7352], ["O", 0.5039, 0.6436, 0.25], ["B", 0.9754, 0.0417, 0.576], ["B", 0.9989, 0.3308, 0.8393], ["O", 0.644, 0.1781, 0.9956], ["Mg", 0.4982, 0.6048, 0.849], ["B", 0.4262, 0.9654, 0.2634], ["Mg", 0.4281, 0.2095, 0.3421], ["Mg", 0.6173, 0.1289, 0.1534], ["Mg", 0.8366, 0.5387, 0.8953]]}, "structure_after_r2scan": {"lattice_angstrom": [[11.654, -0.101, 0.086], [-0.101, 11.524, 0.054], [0.086, 0.054, 11.932]], "sites_fractional": [["O", 0.7615, 0.2254, 0.2427], ["O", 0.3, 0.2695, 0.4391], ["O", 0.9395, 0.9995, 0.0208], ["B", 0.6452, 0.4121, 0.7374], ["B", 0.995, 0.4172, 0.6416], ["Mg", 0.3983, 0.7197, 0.1475], ["O", 0.376, 0.8844, 0.5072], ["O", 0.0471, 0.8436, 0.8531], ["B", 0.451, 0.6337, 0.3523], ["O", 0.9444, 0.6737, 0.9027], ["B", 0.8998, 0.2105, 0.4876], ["Mg", 0.4619, 0.3962, 0.1658], ["O", 0.1299, 0.8464, 0.3183], ["B", 0.153, 0.6703, 0.0981], ["Mg", 0.1229, 0.7161, 0.6303], ["O", 0.5197, 0.2469, 0.2127], ["Mg", 0.2126, 0.4711, 0.1783], ["Mg", 0.9723, 0.5715, 0.1958], ["O", 0.9852, 0.1301, 0.4963], ["B", 0.4118, 0.9904, 0.4777], ["Mg", 0.2024, 0.8867, 0.1659], ["Mg", 0.6921, 0.1762, 0.6992], ["O", 0.2761, 0.2527, 0.701], ["Mg", 0.5583, 0.4329, 0.5053], ["O", 0.0353, 0.2331, 0.8908], ["O", 0.7325, 0.6185, 0.791], ["B", 0.6572, 0.0805, 0.9271], ["O", 0.7956, 0.1948, 0.5475], ["O", 0.4391, 0.6805, 0.9828], ["O", 0.5117, 0.5736, 0.4327], ["O", 0.4079, 0.4179, 0.5991], ["O", 0.9468, 0.2034, 0.1635], ["O", 0.2445, 0.6496, 0.1636], ["O", 0.1859, 0.8783, 0.6541], ["O", 0.2369, 0.2224, 0.0356], ["Mg", 0.394, 0.384, 0.7647], ["O", 0.3516, 0.8771, 0.2539], ["Mg", 0.9654, 0.8252, 0.9999], ["Mg", 0.202, 0.901, 0.9117], ["Mg", 0.3632, 0.5699, 0.5249], ["Mg", 0.9239, 0.3457, 0.2652], ["O", 0.0994, 0.6942, 0.4535], ["B", 0.7315, 0.4611, 0.1196], ["Mg", 0.1292, 0.187, 0.7547], ["O", 0.1742, 0.0278, 0.0582], ["O", 0.0614, 0.4575, 0.2751], ["O", 0.5688, 0.7426, 0.7818], ["O", 0.6617, 0.4558, 0.6305], ["O", 0.7265, 0.4531, 0.0046], ["B", 0.2588, 0.1055, 0.0201], ["O", 0.7354, 0.7035, 0.3576], ["Mg", 0.8374, 0.8108, 0.2757], ["Mg", 0.6171, 0.9299, 0.789], ["O", 0.9623, 0.4307, 0.8849], ["Mg", 0.0345, 0.1415, 0.0329], ["Mg", 0.6487, 0.5691, 0.3161], ["O", 0.7153, 0.0828, 0.829], ["O", 0.7524, 0.8267, 0.7894], ["Mg", 0.4276, 0.2453, 0.5699], ["O", 0.089, 0.4459, 0.5807], ["O", 0.3515, 0.0684, 0.9633], ["B", 0.2679, 0.6072, 0.745], ["O", 0.7955, 0.0505, 0.1584], ["O", 0.7048, 0.4418, 0.4059], ["B", 0.0661, 0.7517, 0.3548], ["O", 0.9155, 0.3079, 0.4266], ["O", 0.2968, 0.6682, 0.6435], ["O", 0.1148, 0.7786, 0.0692], ["Mg", 0.7507, 0.02, 0.5174], ["B", 0.7526, 0.774, 0.4476], ["O", 0.0768, 0.0555, 0.6518], ["O", 0.3282, 0.4065, 0.0602], ["B", 0.6846, 0.7285, 0.7893], ["Mg", 0.3728, 0.1315, 0.8045], ["O", 0.5146, 0.1805, 0.7017], ["Mg", 0.2732, 0.8122, 0.3978], ["O", 0.8918, 0.4651, 0.6244], ["Mg", 0.6421, 0.3281, 0.9249], ["O", 0.7751, 0.89, 0.4159], ["Mg", 0.6431, 0.3174, 0.3142], ["O", 0.8923, 0.9797, 0.6017], ["B", 0.8397, 0.1615, 0.1869], ["B", 0.3201, 0.3095, 0.9962], ["B", 0.1558, 0.9782, 0.7005], ["O", 0.2504, 0.4661, 0.4424], ["O", 0.1544, 0.6103, 0.7738], ["O", 0.3477, 0.6709, 0.386], ["O", 0.2053, 0.0295, 0.7929], ["Mg", 0.7794, 0.5878, 0.6353], ["O", 0.6011, 0.9766, 0.9538], ["O", 0.323, 0.7926, 0.8482], ["O", 0.5394, 0.2767, 0.4449], ["B", 0.5112, 0.0596, 0.6544], ["Mg", 0.8528, 0.8328, 0.6627], ["O", 0.3836, 0.2883, 0.9037], ["B", 0.2947, 0.3756, 0.3835], ["Mg", 0.0725, 0.5579, 0.906], ["O", 0.9755, 0.71, 0.292], ["O", 0.4378, 0.0753, 0.5513], ["Mg", 0.4595, 0.9669, 0.0295], ["Mg", 0.7884, 0.3753, 0.5234], ["O", 0.7656, 0.7359, 0.5557], ["Mg", 0.2351, 0.3592, 0.5786], ["O", 0.7177, 0.3286, 0.7751], ["O", 0.0091, 0.3232, 0.72], ["O", 0.3445, 0.5418, 0.7992], ["O", 0.8431, 0.8526, 0.1203], ["O", 0.6271, 0.0224, 0.626], ["O", 0.4259, 0.0311, 0.3641], ["O", 0.0907, 0.5707, 0.0681], ["O", 0.3398, 0.8441, 0.0371], ["B", 0.3696, 0.7672, 0.9489], ["B", 0.8583, 0.9687, 0.0965], ["B", 0.9889, 0.7477, 0.816], ["O", 0.5574, 0.4417, 0.8114], ["Mg", 0.093, 0.5175, 0.4266], ["O", 0.5062, 0.9977, 0.1836], ["O", 0.6306, 0.4539, 0.1827], ["Mg", 0.3563, 0.8427, 0.6839], ["O", 0.8354, 0.4787, 0.1732], ["O", 0.3328, 0.3907, 0.2765], ["O", 0.969, 0.7262, 0.7046], ["O", 0.4547, 0.9815, 0.7344], ["O", 0.5004, 0.6433, 0.2479], ["B", 0.9825, 0.0493, 0.5823], ["B", 0.9949, 0.3295, 0.8388], ["O", 0.6439, 0.1758, 0.997], ["Mg", 0.4945, 0.6024, 0.8463], ["B", 0.4302, 0.9646, 0.2643], ["Mg", 0.4288, 0.2088, 0.3431], ["Mg", 0.6212, 0.1304, 0.1549], ["Mg", 0.8292, 0.5362, 0.8955]]}, "run_times": ["r²SCAN and HSE06 on the channel's crystal in our DFT code (4 atoms): 11 s on 16 vCPUs (Intel Xeon).", "melt, quench and vibrations of the glass with PET-MAD, 6 runs (132 atoms): 3,853 to 4,611 s each on 4 vCPUs (AMD EPYC).", "r²SCAN relaxation of the glass in our DFT code, 6 runs (132 atoms): 146 to 517 s each on 16 vCPUs (AMD EPYC, Intel Xeon).", "levels of the glass in our DFT code, once with HSE06 and twice with dielectric-dependent PBE0, 6 runs (132 atoms): 343 to 592 s each on 16 vCPUs (Intel Xeon).", "melt and quench of the insulator on the channel with PET-MAD, 10 runs (320 atoms): 1,095 to 2,687 s each on 16 vCPUs (AMD EPYC, Intel Xeon).", "r²SCAN relaxation of the stack in our DFT code, 10 runs (410 atoms): 378 to 1,210 s each on 16 vCPUs (AMD EPYC, Intel Xeon)."]}